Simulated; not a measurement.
{"formula": "Cu3PSe4", "space_group": "Pmn2_1", "property": "point defect", "of": {"defect": "interstitial H"}, "method": {"name": "HSE06 supercell at one k-point, with the atoms held where r²SCAN left them after a search in PBEsol, and corrected for its size", "program": "VASP 6.6.1, with our DFT code for the band gap and the permittivities, our DFT code for the step to the valence-band top, and pydefect 0.10.1 for the correction", "known_error": "Hydrogen's levels were 0.09 eV from measured ones on average in eight semiconductors. Any check of this hybrid's levels against measurement, here or in the notes, used r²SCAN's step from the supercell's highest filled level to the valence-band top. None was repeated with the hybrid's own step, which is used here. That step is calculated in our DFT code, and is taken to be the same in VASP."}, "notes": ["Only its likeliest places were calculated, so a lower one may have been missed. Only the nearest neighbours are listed, so longer bonds may be left out.", "The remaining notes are on the crystal's structure and ground state.", "r²SCAN puts Cu's and Ag's filled d levels too high, so such a compound's gap is typically 0.6 to 1.1 eV too narrow, and can close."], "caution": "Some of these results are doubtful; see the notes after them.", "structure": {"cell": {"a": 7.675, "b": 6.668, "c": 6.377}, "sites": [["Cu", "2a", 0, 0.1539, 0], ["Cu", "4b", 0.2465, 0.3242, 0.4897], ["P", "2a", 0, 0.8275, 0.4989], ["Se", "2a", 0, 0.1453, 0.623], ["Se", "2a", 0, 0.8214, 0.1423], ["Se", "4b", 0.2427, 0.6639, 0.6168]], "relaxed_in": "r²SCAN", "starting_structure": "a measured one from the Crystallography Open Database"}, "values": {"host_band_gap_eV": 1.06, "stable_charges": [1, -1], "transition_levels": [{"charges": "+1/-1", "above_valence_band_eV": 0.21, "below_conduction_band_eV": 0.85}]}, "ground_state": {"method": "r²SCAN", "program": "our DFT code", "energy_above_hull_meV_per_atom": 0, "magnetic_order": "none"}, "notes_on_the_results": {"notes": ["Charges from +1 to −1 were calculated, in a supercell of 64 atoms whose images lie 12.0 Å apart. There, at one mean-value k-point, away from Γ, VASP relaxed twelve defect structures with PBEsol, and then, with r²SCAN, the best at each charge that the defect held. A relaxation stops, often at its first step in the second functional, once it is predicted to gain under 4 meV more in the first or 8 meV in the second, and that gain is counted. One that runs out of steps may have up to 50 meV left. The size correction (after Kumagai and Oba) uses a static permittivity of 12.3 to 13.1 by axis, from our DFT code's perturbation theory with r²SCAN. That functional gives this crystal a direct gap of only 0.34 eV, so the permittivity is a rough one, from a coarse k-mesh that avoids the points of high symmetry.", "VASP then ran HSE06 on three of the defect's structures and on the perfect cell, with the atoms held. Those are the states that were stable in r²SCAN or might become so, and the hybrid hasn't tested any other charge. The valence-band top is the perfect cell's highest level, moved by HSE06's own step from its k-point to the true top, and the gap of 1.1 eV is HSE06's by our DFT code. The step from the perfect cell's highest filled level to the valence-band top is 0.22 eV, by two HSE06 runs in our DFT code on r²SCAN's structures: the perfect supercell at its one k-point, and the crystal's own cell on a k-mesh. Having only one k-point shifts that level, usually downwards through the exact exchange, and counting the step from it cancels that error.", "As the Fermi level rises through the gap, the defect's charge goes from +1 to −1. (+1/−1) lies 0.21 eV above the valence-band top and 0.85 eV below the conduction-band bottom. It takes more than one electron at once (negative U), and there the charge 0 lies 0.17 eV higher by a hydrogen-like estimate.", "Counting from the valence-band top, the study from r²SCAN's energies, in the same gap, has (+1/−1) at 0.38 eV.", "At a charge of +1, it has 2 Cu at 1.61 Å. At a charge of −1, it has 1 P at 1.43 Å."]}, "run_times": {"this_property": ["Our DFT code, r²SCAN single point (16 atoms, 36 k-points): 10 s on 4 vCPUs (AMD EPYC).", "Our DFT code, HSE06 single point with band energies (16 atoms, 54 k-points, bands at 3 k-points): 4.8 min on 16 vCPUs (AMD EPYC).", "Our DFT code, r²SCAN single point with band energies (16 atoms, 64 k-points, bands at 4 k-points): 28 s on 4 vCPUs (AMD EPYC).", "Our DFT code, r²SCAN DFPT permittivity and Born charges with their ground state (16 atoms, 36 k-points): 5.7 min on 16 vCPUs (AMD EPYC).", "Our DFT code, r²SCAN DFPT Γ-point phonons with their ground state (16 atoms, 36 k-points): 51 min on 16 vCPUs (AMD EPYC).", "pydefect, finite-size charge corrections, 14 runs: 2 to 3 s each on 4 vCPUs (AMD EPYC), summing to 31 s.", "Our DFT code, HSE06 single point of the perfect supercell for the step to the valence-band top (64 atoms, 1 k-point): 22 s on 16 vCPUs (Intel Xeon).", "Our DFT code, HSE06 single point with band edges for the step to the valence-band top (16 atoms, 64 k-points): 30 s on 16 vCPUs (Intel Xeon).", "Its runs, timed or not, include those on the perfect crystal, and the semilocal search for the defect's structures."]}}